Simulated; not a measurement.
{"formula": "Fe2GeO4", "space_group": "Fd-3m", "property": "relaxed structure and ground state", "method": {"name": "revPBE", "program": "dft", "in_general": "The crystal is relaxed with density functional theory in a plane-wave PAW code, using revPBE, a GGA functional, with spin. DFT starts from a learned potential's guess (PET-MAD or PET-OMat) where that lies near the starting structure, and from the starting structure too where the guess goes far. A few collinear magnetic orders are tried wherever a moment survives, and the relaxation keeps the starting symmetry unless such an order lowers it. All this is at 0 K, for perfectly ordered crystals, without zero-point energy, spin–orbit coupling, a Hubbard U or long-range dispersion forces.", "caveats": ["The ground state's runs didn't search the filling of the open d or f shell, so a state of lower energy, perhaps with a gap, may have been missed."]}, "structure": {"origin_choice": 2, "cell": {"a": 8.514}, "sites": [["Fe", "16c", 0, 0, 0], ["Ge", "8b", 0.375, 0.375, 0.375], ["O", "32e", 0.2521, 0.2521, 0.2521]], "relaxed_in": "revPBE", "starting_structure": "a measured one from the Crystallography Open Database", "before_relaxation": {"space_group": "Fd-3m", "origin_choice": 2, "cell": {"a": 8.413}, "sites": [["Fe", "16c", 0, 0, 0], ["Ge", "8b", 0.375, 0.375, 0.375], ["O", "32e", 0.2534, 0.2534, 0.2534]]}}, "values": {"volume_Å3_per_atom": 11.02, "density_g_per_cm3": 5.34, "formation_energy_eV_per_atom": -1.112, "band_gap_eV": 0.0, "magnetic_order": "ferromagnetic", "net_spin_moment_μB_per_formula_unit": 8.0, "largest_atomic_spin_moment_μB": 3.43}, "measured": ["Measured at an unlisted temperature: a = 8.413 Å (Welch et al., Mineralogical Magazine, 2001; COD 9009520). The relaxed volume is 3.6% larger. In the measured cell, the relaxed fractional coordinates put every atom within 0.02 Å of its measured place."], "notes_on_the_results": {"notes": ["Relaxed Fe₂GeO₄: space group Fd-3m, 14 atoms in the primitive cell, 11.02 Å³ per atom, 5.34 g/cm³", "Neighbours: Fe has 6 O at 2.15 Å [FeO₆ octahedron]. Ge has 4 O at 1.81 Å [GeO₄ tetrahedron]. O has 1 Ge at 1.81 Å and 3 Fe at 2.15 Å. The shortest Fe–Fe distance is 3.01 Å, Fe–Ge 3.53 Å and Ge–Ge 3.69 Å.", "Formation energy: −1.112 eV per atom, from ferromagnetic bcc Fe (space group Im-3m), Ge (space group Fd-3m) and O₂ molecules.", "Magnetism: ferromagnetic, with a net moment of 8.00 μB per formula unit (μ₀M = 1.209 T). The moments within atomic spheres, whose radii are about 0.4 of each atom's shortest bond and so grow with it, are Fe 3.43, O 0.14 μB.", "This is the lowest state found from six collinear starts. On the structure relaxed from parallel spins, rougher runs with fewer k-points give the states these energies in meV per Fe, by the share of Fe–Fe pairs that are opposed: parallel, 0; 1/4 at 3.01 Å and half at 5.21 Å, +43; 1/3 at 3.01 Å and 2/3 at 5.21 Å, +61; 2/3 at 3.01 Å and 1/3 at 5.21 Å, +96. With each relaxed and with the full k-points, the best other state lies 4.2 meV per Fe higher. The list leaves out further states, from +123 up.", "The Fe ions lie on a symmetry axis with their d level partly filled, and no run started from a Jahn–Teller distortion that alternates from ion to ion. So revPBE could have missed a gap that needs such a distortion, or an order of the orbitals or charges.", "Band gap (revPBE): none, so it is a metal. The density of states at the Fermi level, averaged over about 0.1 eV, is 0.56 per eV per atom. Its spin polarisation is 99%, in favour of the minority spin. It isn't a half-metal: the majority spin has a gap of 0.82 eV, but the Fermi level lies 0.23 eV above it."]}, "run_times": {"this_calculation": ["revPBE single point, 9 runs: from 6 s (14 atoms, 5×5×5 k-mesh, light settings) to 34 s (28 atoms, 64 k-points, spin-polarised, light settings) on 4 vCPUs (Intel Xeon), summing to 2.4 min.", "revPBE single point (28 atoms, 196 k-points, spin-polarised): 17 s on 16 vCPUs (AMD EPYC).", "revPBE relaxation, 2 runs (spin-polarised): 12 s (14 atoms, 7×7×7 k-mesh, 5 steps) and 40 s (28 atoms, 108 k-points, 11 steps) on 16 vCPUs.", "revPBE relaxation (14 atoms, 6×6×6 k-mesh, 8 steps): 12 s on 4 vCPUs (Intel Xeon).", "revPBE single point with band energies (14 atoms, 8×8×8 k-mesh, bands at 68 k-points, spin-polarised): 8 s on 16 vCPUs (AMD EPYC).", "revPBE single point with band energies (14 atoms, 8×8×8 k-mesh, bands at 2 k-points, spin-polarised): 9 s on 4 vCPUs (Intel Xeon).", "Together these used 31 vCPU-minutes."]}}